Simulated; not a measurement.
{"material": "amorphous GaYO₃ on 3C-SiC", "family": "amorphous insulators on silicon, germanium and other cubic channels", "design": {"channel": "3C-SiC", "host": "Ga", "guest": "Y", "share": 0.5, "nitrogen": 0}, "what": "one periodic stack of amorphous GaYO₃ and 3C-SiC(001), with two interfaces", "formula": "Ga17Y17C60O71Si70", "method": "A stack is periodic, with two abrupt interfaces on 3C-SiC(001), and has no native oxide, interlayer, hydrogen or fixed charge. Both of the channel's faces end in Si. The insulator has just enough extra anions to take the electrons of the faces' cut bonds. The insulator was melted and quenched between the faces by the learned potential PET-MAD, with every mass set to 25 u, under restraints that keep the channel whole, its back bonds free of anions, the anions apart and the film unpolarised. Then r²SCAN relaxed it for up to about eight steps at one k-point, with the channel's inner planes held, and lined up the two sides by the potentials at their atoms. The insulator's edges are medians over 6 cells of the glass alone, which PET-MAD quenched and r²SCAN relaxed. They are from PBE0 with 1/ε∞ of exact exchange, in one snapshot of PET-MAD's zero-point and 300 K vibrations. The channel's edges are HSE06's at r²SCAN's lattice, with the valence edge raised as spin–orbit coupling raises r²SCAN's. The code is our DFT code, but for the channel's lattice and spin–orbit shift and the glass's ε∞, which are VASP's.", "check_against_measurements": {"summary": "This method failed its check, against internal photoemission from one group on 12 channels and photoemission from seven groups on silicon. Between channels, a change in the insulator's conduction edge over the channel's valence edge was 0.68 eV off (root mean square), where 0.5 was allowed and predicting no change gives 0.70. A change of insulator was 0.69 eV off for electrons, against 0.64, and 0.87 for holes, against 0.92. Without silica, both were about twice as far off as predicting no change. Against internal photoemission, the conduction edges of insulators other than silica lay 0.5 eV too low on silicon, on average, and 0.5 eV too high on germanium. Barriers for holes were 0.7 eV too high on average, and Al₂O₃'s and HfO₂'s on silicon 0.9 to 2.3 eV too high. Nine of the alloy channels weren't compared, SiGe among them. The channel's gap, which the barrier for electrons subtracts, is unchecked, as are the density, the permittivity and the bonds.", "properties": {}}, "caveats": ["The potential feels no long-range field, and it sets where the ions near the interface end up, and so the interface's dipole. Melting eight pairs again in r²SCAN moved their mean barriers by up to 0.7 eV, and the standard errors leave that out.", "A stack has a gap if r²SCAN gives it over 0.3 eV at its one k-point. The others are averaged in, and the mean is unsound if they are the majority.", "By our own rule, a cell is partly crystallised if its cations' strongest Bragg peak is over half a perfect crystal's. Glassy ones have 0.15 to 0.4 of it, and some lie between.", "The hybrid's gaps of these glasses can miss those of real films by about 2 eV either way. Silica's is 9.9 eV against a measured 8.9 (Afanas'ev and Stesmans, 2000)."], "this_stack": {"electron_barrier_ev": 1.863, "hole_barrier_ev": 1.339, "r2scan_gap_at_one_k_point_ev": 2.588}, "mean_of_all_stacks": {"electron_barrier_ev": 1.646, "hole_barrier_ev": 1.557, "percent_with_a_gap": 100.0}, "partly_crystallised": false, "strongest_bragg_peak_of_the_cations": 0.255, "mean_atom_of_the_channel_faces": {"bonds_to_insulator_anions": 2.05, "bonds_to_insulator_cations": 0.0, "bonds_along_the_face": 0.0, "share_with_under_four_bonds": 0.0}, "largest_force_left_ev_angstrom": 0.088, "quench_ps": 13.8, "structure_from_learned_potential": {"lattice_angstrom": [[8.708, 4.354, 0.0], [-4.354, 8.708, 0.0], [0.0, 0.0, 29.485]], "sites_fractional": [["Si", 0.982, 0.9807, 0.4471], ["Si", 0.3201, 0.1205, 0.4463], ["Si", 0.1917, 0.3975, 0.4422], ["Si", 0.4982, 0.5146, 0.4551], ["Si", 0.4174, 0.8224, 0.4502], ["Si", 0.6991, 0.9006, 0.4342], ["Si", 0.6154, 0.2071, 0.4395], ["Si", 0.9018, 0.3003, 0.4415], ["Si", 0.7968, 0.5987, 0.4364], ["Si", 0.0797, 0.6838, 0.4446], ["C", 0.2519, 0.2518, 0.4064], ["C", 0.3512, 0.9589, 0.41], ["C", 0.4427, 0.657, 0.4133], ["C", 0.5482, 0.3587, 0.4092], ["C", 0.6532, 0.0552, 0.4027], ["C", 0.749, 0.7493, 0.4015], ["C", 0.8521, 0.4467, 0.4038], ["C", 0.955, 0.1426, 0.4094], ["C", 0.049, 0.8441, 0.4084], ["C", 0.1446, 0.5469, 0.4057], ["Si", 0.1027, 0.1966, 0.3701], ["Si", 0.201, 0.9008, 0.3716], ["Si", 0.2985, 0.6024, 0.3717], ["Si", 0.402, 0.3039, 0.37], ["Si", 0.4984, 0.0026, 0.3686], ["Si", 0.5932, 0.6985, 0.3695], ["Si", 0.6969, 0.4012, 0.3693], ["Si", 0.805, 0.1007, 0.3682], ["Si", 0.902, 0.7994, 0.3676], ["Si", 0.0002, 0.4983, 0.3676], ["C", 0.15, 0.05, 0.3323], ["C", 0.45, 0.15, 0.3323], ["C", 0.35, 0.45, 0.3323], ["C", 0.65, 0.55, 0.3323], ["C", 0.55, 0.85, 0.3323], ["C", 0.85, 0.95, 0.3323], ["C", 0.75, 0.25, 0.3323], ["C", 0.05, 0.35, 0.3323], ["C", 0.95, 0.65, 0.3323], ["C", 0.25, 0.75, 0.3323], ["Si", 0.0, 0.0, 0.2953], ["Si", 0.3, 0.1, 0.2953], ["Si", 0.2, 0.4, 0.2953], ["Si", 0.5, 0.5, 0.2953], ["Si", 0.4, 0.8, 0.2953], ["Si", 0.7, 0.9, 0.2953], ["Si", 0.6, 0.2, 0.2953], ["Si", 0.9, 0.3, 0.2953], ["Si", 0.8, 0.6, 0.2953], ["Si", 0.1, 0.7, 0.2953], ["C", 0.25, 0.25, 0.2584], ["C", 0.35, 0.95, 0.2584], ["C", 0.45, 0.65, 0.2584], ["C", 0.55, 0.35, 0.2584], ["C", 0.65, 0.05, 0.2584], ["C", 0.75, 0.75, 0.2584], ["C", 0.85, 0.45, 0.2584], ["C", 0.95, 0.15, 0.2584], ["C", 0.05, 0.85, 0.2584], ["C", 0.15, 0.55, 0.2584], ["Si", 0.1, 0.2, 0.2215], ["Si", 0.2, 0.9, 0.2215], ["Si", 0.3, 0.6, 0.2215], ["Si", 0.4, 0.3, 0.2215], ["Si", 0.5, 1.0, 0.2215], ["Si", 0.6, 0.7, 0.2215], ["Si", 0.7, 0.4, 0.2215], ["Si", 0.8, 0.1, 0.2215], ["Si", 0.9, 0.8, 0.2215], ["Si", 1.0, 0.5, 0.2215], ["C", 0.15, 0.05, 0.1846], ["C", 0.45, 0.15, 0.1846], ["C", 0.35, 0.45, 0.1846], ["C", 0.65, 0.55, 0.1846], ["C", 0.55, 0.85, 0.1846], ["C", 0.85, 0.95, 0.1846], ["C", 0.75, 0.25, 0.1846], ["C", 0.05, 0.35, 0.1846], ["C", 0.95, 0.65, 0.1846], ["C", 0.25, 0.75, 0.1846], ["Si", 0.0, 0.0, 0.1477], ["Si", 0.3, 0.1, 0.1477], ["Si", 0.2, 0.4, 0.1477], ["Si", 0.5, 0.5, 0.1477], ["Si", 0.4, 0.8, 0.1477], ["Si", 0.7, 0.9, 0.1477], ["Si", 0.6, 0.2, 0.1477], ["Si", 0.9, 0.3, 0.1477], ["Si", 0.8, 0.6, 0.1477], ["Si", 0.1, 0.7, 0.1477], ["C", 0.25, 0.25, 0.1108], ["C", 0.35, 0.95, 0.1108], ["C", 0.45, 0.65, 0.1108], ["C", 0.55, 0.35, 0.1108], ["C", 0.65, 0.05, 0.1108], ["C", 0.75, 0.75, 0.1108], ["C", 0.85, 0.45, 0.1108], ["C", 0.95, 0.15, 0.1108], ["C", 0.05, 0.85, 0.1108], ["C", 0.15, 0.55, 0.1108], ["Si", 0.0976, 0.2005, 0.0761], ["Si", 0.1976, 0.8965, 0.0713], ["Si", 0.3023, 0.601, 0.0712], ["Si", 0.4024, 0.2969, 0.0762], ["Si", 0.4994, 0.9944, 0.0738], ["Si", 0.5953, 0.6992, 0.0722], ["Si", 0.6984, 0.4012, 0.0751], ["Si", 0.8007, 0.0997, 0.0748], ["Si", 0.9027, 0.8021, 0.0731], ["Si", 1.0, 0.5037, 0.0753], ["C", 0.1417, 0.0529, 0.0382], ["C", 0.4508, 0.1476, 0.0397], ["C", 0.3551, 0.4414, 0.0387], ["C", 0.6468, 0.5472, 0.0364], ["C", 0.5443, 0.8472, 0.0329], ["C", 0.8519, 0.9535, 0.0351], ["C", 0.7488, 0.2498, 0.0393], ["C", 0.0483, 0.3523, 0.0404], ["C", 0.9517, 0.651, 0.036], ["C", 0.2491, 0.7489, 0.0273], ["Si", 0.9921, 0.0284, 0.9983], ["Si", 0.2956, 0.1061, 0.0068], ["Si", 0.2049, 0.3851, 0.0067], ["Si", 0.5055, 0.4708, 0.9995], ["Si", 0.3979, 0.8241, 0.9851], ["Si", 0.6996, 0.898, 0.001], ["Si", 0.603, 0.1871, 0.0037], ["Si", 0.8927, 0.3188, 0.0057], ["Si", 0.7963, 0.6057, 0.0023], ["Si", 0.0975, 0.6716, 0.9939], ["O", 0.7572, 0.2507, 0.4681], ["O", 0.6361, 0.5745, 0.7813], ["O", 0.8246, 0.3232, 0.8202], ["Y", 0.428, 0.0481, 0.5401], ["O", 0.6466, 0.7924, 0.5738], ["O", 0.7933, 0.1068, 0.6617], ["Ga", 0.1102, 0.5231, 0.9079], ["O", 0.3658, 0.955, 0.7953], ["O", 0.3881, 0.2393, 0.749], ["Y", 0.9296, 0.8441, 0.8905], ["Y", 0.3935, 0.5864, 0.6472], ["Y", 0.6148, 0.9005, 0.647], ["O", 0.7207, 0.9007, 0.864], ["O", 0.1586, 0.5158, 0.9757], ["Y", 0.0125, 0.0959, 0.6914], ["O", 0.8251, 0.9405, 0.468], ["O", 0.0153, 0.2547, 0.5537], ["O", 0.0362, 0.5271, 0.7851], ["O", 0.2266, 0.9939, 0.575], ["Ga", 0.9674, 0.4115, 0.6841], ["O", 0.1716, 0.6723, 0.4883], ["O", 0.329, 0.429, 0.4736], ["O", 0.3554, 0.8579, 0.5], ["O", 0.7849, 0.4175, 0.7031], ["O", 0.8356, 0.6435, 0.8612], ["Y", 0.0735, 0.1869, 0.9078], ["Ga", 0.1363, 0.6688, 0.8114], ["O", 0.5045, 0.742, 0.8399], ["Ga", 0.9833, 0.3437, 0.7897], ["O", 0.6671, 0.5506, 0.4649], ["O", 0.2433, 0.1293, 0.4944], ["O", 0.0933, 0.8901, 0.6666], ["O", 0.8443, 0.4585, 0.9776], ["O", 0.4827, 0.1489, 0.469], ["O", 0.39, 0.4161, 0.8234], ["O", 0.4229, 0.2708, 0.5585], ["Ga", 0.5689, 0.2668, 0.5998], ["O", 0.3385, 0.9822, 0.9746], ["Ga", 0.7004, 0.2448, 0.6925], ["Ga", 0.3717, 0.4444, 0.5446], ["O", 0.9667, 0.0608, 0.8605], ["O", 0.7542, 0.7531, 0.9742], ["O", 0.7454, 0.31, 0.5885], ["O", 0.8106, 0.7912, 0.6661], ["O", 0.5214, 0.4996, 0.5955], ["O", 0.0072, 0.5696, 0.6546], ["O", 0.2103, 0.6264, 0.8681], ["Y", 0.7878, 0.0418, 0.8052], ["O", 0.6694, 0.1829, 0.7501], ["O", 0.9422, 0.1855, 0.9756], ["Ga", 0.0874, 0.0877, 0.5415], ["O", 0.2943, 0.4277, 0.6869], ["O", 0.2461, 0.1128, 0.6698], ["O", 0.5467, 0.6807, 0.6923], ["Ga", 0.4898, 0.0809, 0.7623], ["O", 0.03, 0.968, 0.9496], ["Ga", 0.8102, 0.4571, 0.8704], ["Y", 0.1452, 0.0242, 0.8089], ["O", 0.0437, 0.3552, 0.4677], ["O", 0.5569, 0.3235, 0.9757], ["O", 0.5354, 0.2848, 0.6628], ["Y", 0.4348, 0.5762, 0.8867], ["O", 0.9679, 0.3993, 0.8991], ["O", 0.0263, 0.7375, 0.5819], ["O", 0.5501, 0.0684, 0.6008], ["Y", 0.467, 0.7713, 0.7607], ["O", 0.5768, 0.8573, 0.4677], ["O", 0.2387, 0.3749, 0.9046], ["O", 0.5657, 0.1209, 0.8242], ["O", 0.9761, 0.0601, 0.7616], ["O", 0.2759, 0.6561, 0.7678], ["Y", 0.5999, 0.3562, 0.8017], ["O", 0.0529, 0.8271, 0.8265], ["O", 0.278, 0.1033, 0.8735], ["O", 0.6248, 0.4439, 0.8733], ["Ga", 0.6323, 0.6056, 0.5583], ["O", 0.4369, 0.8004, 0.9319], ["Y", 0.749, 0.6437, 0.7206], ["Ga", 0.2977, 0.284, 0.8539], ["O", 0.5067, 0.9602, 0.7134], ["O", 0.9206, 0.0098, 0.5772], ["Ga", 0.3626, 0.2494, 0.686], ["Ga", 0.9803, 0.7572, 0.6428], ["Y", 0.8544, 0.818, 0.5412], ["O", 0.141, 0.2662, 0.8154], ["O", 0.0508, 0.9562, 0.4966], ["Ga", 0.2511, 0.9518, 0.6372], ["O", 0.652, 0.0457, 0.9748], ["O", 0.817, 0.5836, 0.5526], ["O", 0.3606, 0.8031, 0.6238], ["O", 0.4563, 0.5667, 0.9604], ["Ga", 0.6959, 0.724, 0.8266], ["Y", 0.9936, 0.4669, 0.5797], ["Y", 0.2491, 0.4313, 0.7599], ["O", 0.05, 0.3137, 0.7302], ["Ga", 0.8721, 0.179, 0.5997], ["O", 0.0401, 0.6961, 0.9423], ["Y", 0.2316, 0.7535, 0.552], ["Y", 0.4782, 0.9516, 0.8679], ["O", 0.9938, 0.2842, 0.6395], ["O", 0.7173, 0.8301, 0.7734], ["O", 0.4845, 0.5678, 0.5125], ["O", 0.2351, 0.5308, 0.5766], ["O", 0.9238, 0.6561, 0.4675], ["O", 0.2397, 0.2421, 0.9786]]}, "structure_after_r2scan": {"lattice_angstrom": [[8.708, 4.354, 0.0], [-4.354, 8.708, 0.0], [0.0, 0.0, 29.485]], "sites_fractional": [["Si", 0.9837, 0.982, 0.446], ["Si", 0.321, 0.1208, 0.4463], ["Si", 0.1932, 0.3977, 0.4417], ["Si", 0.4976, 0.5159, 0.4544], ["Si", 0.4179, 0.8228, 0.45], ["Si", 0.7007, 0.9, 0.4341], ["Si", 0.6162, 0.2069, 0.4389], ["Si", 0.9027, 0.3002, 0.4409], ["Si", 0.7975, 0.5984, 0.4362], ["Si", 0.0814, 0.685, 0.4441], ["C", 0.2524, 0.2514, 0.4062], ["C", 0.3511, 0.9592, 0.4099], ["C", 0.4428, 0.6581, 0.4129], ["C", 0.5486, 0.3582, 0.4086], ["C", 0.654, 0.0544, 0.4025], ["C", 0.7499, 0.749, 0.4012], ["C", 0.8525, 0.4468, 0.4035], ["C", 0.9552, 0.1428, 0.4086], ["C", 0.0495, 0.8445, 0.4078], ["C", 0.1454, 0.5473, 0.4055], ["Si", 0.1032, 0.197, 0.3701], ["Si", 0.2014, 0.901, 0.3716], ["Si", 0.2989, 0.6025, 0.3717], ["Si", 0.4024, 0.3036, 0.3701], ["Si", 0.4986, 0.0025, 0.3689], ["Si", 0.5936, 0.6988, 0.3697], ["Si", 0.6972, 0.4013, 0.3695], ["Si", 0.8051, 0.1005, 0.3681], ["Si", 0.9023, 0.7993, 0.3677], ["Si", 0.0007, 0.4985, 0.3678], ["C", 0.15, 0.05, 0.3323], ["C", 0.45, 0.15, 0.3323], ["C", 0.35, 0.45, 0.3323], ["C", 0.65, 0.55, 0.3323], ["C", 0.55, 0.85, 0.3323], ["C", 0.85, 0.95, 0.3323], ["C", 0.75, 0.25, 0.3323], ["C", 0.05, 0.35, 0.3323], ["C", 0.95, 0.65, 0.3323], ["C", 0.25, 0.75, 0.3323], ["Si", 0.0, 0.0, 0.2953], ["Si", 0.3, 0.1, 0.2953], ["Si", 0.2, 0.4, 0.2953], ["Si", 0.5, 0.5, 0.2953], ["Si", 0.4, 0.8, 0.2953], ["Si", 0.7, 0.9, 0.2953], ["Si", 0.6, 0.2, 0.2953], ["Si", 0.9, 0.3, 0.2953], ["Si", 0.8, 0.6, 0.2953], ["Si", 0.1, 0.7, 0.2953], ["C", 0.25, 0.25, 0.2584], ["C", 0.35, 0.95, 0.2584], ["C", 0.45, 0.65, 0.2584], ["C", 0.55, 0.35, 0.2584], ["C", 0.65, 0.05, 0.2584], ["C", 0.75, 0.75, 0.2584], ["C", 0.85, 0.45, 0.2584], ["C", 0.95, 0.15, 0.2584], ["C", 0.05, 0.85, 0.2584], ["C", 0.15, 0.55, 0.2584], ["Si", 0.1, 0.2, 0.2215], ["Si", 0.2, 0.9, 0.2215], ["Si", 0.3, 0.6, 0.2215], ["Si", 0.4, 0.3, 0.2215], ["Si", 0.5, 1.0, 0.2215], ["Si", 0.6, 0.7, 0.2215], ["Si", 0.7, 0.4, 0.2215], ["Si", 0.8, 0.1, 0.2215], ["Si", 0.9, 0.8, 0.2215], ["Si", 1.0, 0.5, 0.2215], ["C", 0.15, 0.05, 0.1846], ["C", 0.45, 0.15, 0.1846], ["C", 0.35, 0.45, 0.1846], ["C", 0.65, 0.55, 0.1846], ["C", 0.55, 0.85, 0.1846], ["C", 0.85, 0.95, 0.1846], ["C", 0.75, 0.25, 0.1846], ["C", 0.05, 0.35, 0.1846], ["C", 0.95, 0.65, 0.1846], ["C", 0.25, 0.75, 0.1846], ["Si", 0.0, 0.0, 0.1477], ["Si", 0.3, 0.1, 0.1477], ["Si", 0.2, 0.4, 0.1477], ["Si", 0.5, 0.5, 0.1477], ["Si", 0.4, 0.8, 0.1477], ["Si", 0.7, 0.9, 0.1477], ["Si", 0.6, 0.2, 0.1477], ["Si", 0.9, 0.3, 0.1477], ["Si", 0.8, 0.6, 0.1477], ["Si", 0.1, 0.7, 0.1477], ["C", 0.25, 0.25, 0.1108], ["C", 0.35, 0.95, 0.1108], ["C", 0.45, 0.65, 0.1108], ["C", 0.55, 0.35, 0.1108], ["C", 0.65, 0.05, 0.1108], ["C", 0.75, 0.75, 0.1108], ["C", 0.85, 0.45, 0.1108], ["C", 0.95, 0.15, 0.1108], ["C", 0.05, 0.85, 0.1108], ["C", 0.15, 0.55, 0.1108], ["Si", 0.0974, 0.2005, 0.0758], ["Si", 0.1982, 0.8964, 0.071], ["Si", 0.3023, 0.6007, 0.071], ["Si", 0.4026, 0.2969, 0.076], ["Si", 0.4996, 0.9949, 0.0737], ["Si", 0.5959, 0.6994, 0.072], ["Si", 0.6986, 0.4011, 0.0746], ["Si", 0.801, 0.1001, 0.0744], ["Si", 0.903, 0.802, 0.0727], ["Si", 0.0002, 0.5036, 0.075], ["C", 0.1426, 0.0533, 0.0382], ["C", 0.4514, 0.1477, 0.0395], ["C", 0.3554, 0.4412, 0.0387], ["C", 0.647, 0.5474, 0.0362], ["C", 0.5459, 0.8482, 0.0331], ["C", 0.8528, 0.954, 0.0347], ["C", 0.7492, 0.25, 0.0388], ["C", 0.0483, 0.3521, 0.0402], ["C", 0.9527, 0.6509, 0.0355], ["C", 0.251, 0.7487, 0.0271], ["Si", 0.9938, 0.0288, 0.998], ["Si", 0.2967, 0.1046, 0.0066], ["Si", 0.2056, 0.3846, 0.0069], ["Si", 0.5049, 0.4721, 0.9993], ["Si", 0.4028, 0.8244, 0.9851], ["Si", 0.7002, 0.8986, 0.0007], ["Si", 0.603, 0.1883, 0.0032], ["Si", 0.8934, 0.3183, 0.005], ["Si", 0.7969, 0.6052, 0.002], ["Si", 0.1001, 0.6723, 0.9936], ["O", 0.7581, 0.2503, 0.4671], ["O", 0.653, 0.5758, 0.7799], ["O", 0.8421, 0.3245, 0.8203], ["Y", 0.4356, 0.0501, 0.5401], ["O", 0.6515, 0.7984, 0.5716], ["O", 0.808, 0.1109, 0.6613], ["Ga", 0.1272, 0.5224, 0.9082], ["O", 0.3845, 0.9576, 0.7948], ["O", 0.4081, 0.2435, 0.7485], ["Y", 0.9473, 0.8449, 0.8893], ["Y", 0.4026, 0.5901, 0.647], ["Y", 0.6239, 0.9062, 0.6462], ["O", 0.7396, 0.902, 0.8627], ["O", 0.1605, 0.5152, 0.9757], ["Y", 0.0257, 0.1003, 0.6917], ["O", 0.8278, 0.9402, 0.4673], ["O", 0.0249, 0.2589, 0.5537], ["O", 0.0587, 0.5273, 0.7869], ["O", 0.2342, 0.9964, 0.5745], ["Ga", 0.9821, 0.4152, 0.6845], ["O", 0.1741, 0.6786, 0.4877], ["O", 0.3312, 0.4312, 0.4728], ["O", 0.359, 0.8607, 0.5001], ["O", 0.7975, 0.4202, 0.7019], ["O", 0.852, 0.6442, 0.8596], ["Y", 0.0877, 0.1867, 0.9085], ["Ga", 0.1582, 0.6699, 0.8122], ["O", 0.5222, 0.7435, 0.8395], ["Ga", 0.0021, 0.3462, 0.7909], ["O", 0.667, 0.5496, 0.4643], ["O", 0.2483, 0.1336, 0.4951], ["O", 0.102, 0.8951, 0.6656], ["O", 0.8447, 0.4583, 0.977], ["O", 0.4843, 0.1489, 0.4685], ["O", 0.4085, 0.4167, 0.824], ["O", 0.4366, 0.2744, 0.5572], ["Ga", 0.5825, 0.273, 0.5988], ["O", 0.3378, 0.9802, 0.9744], ["Ga", 0.7141, 0.2476, 0.6922], ["Ga", 0.3767, 0.446, 0.5448], ["O", 0.9853, 0.0622, 0.8598], ["O", 0.7543, 0.7526, 0.9744], ["O", 0.7604, 0.316, 0.5885], ["O", 0.8175, 0.7959, 0.6639], ["O", 0.5295, 0.5033, 0.595], ["O", 0.0138, 0.5754, 0.6551], ["O", 0.2295, 0.6263, 0.869], ["Y", 0.8063, 0.0443, 0.8048], ["O", 0.6877, 0.1848, 0.7499], ["O", 0.9437, 0.1854, 0.9748], ["Ga", 0.0966, 0.0919, 0.5402], ["O", 0.3079, 0.429, 0.6867], ["O", 0.2595, 0.1159, 0.6695], ["O", 0.5568, 0.6847, 0.6912], ["Ga", 0.5083, 0.0841, 0.7624], ["O", 0.0347, 0.9687, 0.9494], ["Ga", 0.8273, 0.4588, 0.8706], ["Y", 0.1647, 0.0261, 0.809], ["O", 0.0451, 0.3539, 0.4667], ["O", 0.5561, 0.3246, 0.9753], ["O", 0.5499, 0.2871, 0.6619], ["Y", 0.4539, 0.5785, 0.8864], ["O", 0.9838, 0.3996, 0.8991], ["O", 0.0324, 0.7393, 0.5813], ["O", 0.5646, 0.0741, 0.5991], ["Y", 0.4831, 0.7753, 0.7599], ["O", 0.578, 0.8564, 0.467], ["O", 0.252, 0.3728, 0.9045], ["O", 0.5843, 0.1225, 0.8241], ["O", 0.9946, 0.06, 0.7615], ["O", 0.2951, 0.6566, 0.7678], ["Y", 0.6179, 0.358, 0.8016], ["O", 0.0753, 0.8286, 0.8266], ["O", 0.2956, 0.104, 0.8735], ["O", 0.6421, 0.4449, 0.8735], ["Ga", 0.6364, 0.6113, 0.5568], ["O", 0.4532, 0.8053, 0.9324], ["Y", 0.7599, 0.6452, 0.718], ["Ga", 0.315, 0.2845, 0.8543], ["O", 0.5196, 0.9658, 0.7124], ["O", 0.9289, 0.0135, 0.5762], ["Ga", 0.378, 0.2511, 0.6858], ["Ga", 0.9887, 0.7625, 0.6421], ["Y", 0.8609, 0.8216, 0.5409], ["O", 0.1616, 0.2667, 0.8143], ["O", 0.0546, 0.963, 0.4952], ["Ga", 0.2603, 0.9556, 0.6366], ["O", 0.6518, 0.0465, 0.9745], ["O", 0.8212, 0.5877, 0.5517], ["O", 0.3692, 0.8065, 0.6229], ["O", 0.4556, 0.5687, 0.9602], ["Ga", 0.7128, 0.7251, 0.8251], ["Y", 0.996, 0.47, 0.5797], ["Y", 0.2665, 0.432, 0.7601], ["O", 0.0633, 0.3175, 0.7307], ["Ga", 0.8858, 0.1826, 0.6], ["O", 0.0491, 0.6976, 0.9414], ["Y", 0.2385, 0.7543, 0.5518], ["Y", 0.4978, 0.9534, 0.868], ["O", 0.008, 0.2887, 0.6397], ["O", 0.7307, 0.8326, 0.7719], ["O", 0.4854, 0.5711, 0.5121], ["O", 0.2402, 0.5329, 0.5764], ["O", 0.9258, 0.6549, 0.4667], ["O", 0.2407, 0.2416, 0.9786]]}, "definitions": "The barrier for holes is the channel's valence edge less the insulator's, and that for electrons is the insulator's conduction edge less the channel's. By our own rule, the glass's valence edge passes over one filled level for every 20 anions, which in oxides usually puts it 0.2 to 0.7 eV under the highest, and with nitrogen can put it further. Its conduction edge passes over up to as many empty levels that are spread over fewer than ten atoms.", "run_times": ["r²SCAN and HSE06 on the channel's crystal in our DFT code (8 atoms): 9 s on 16 vCPUs (AMD EPYC).", "melt, quench and vibrations of the glass with PET-MAD, 6 runs (110 atoms): 2,255 to 2,352 s each on 4 vCPUs (AMD EPYC).", "r²SCAN relaxation of the glass in our DFT code, 6 runs (110 atoms): 158 to 882 s each on 16 vCPUs (AMD EPYC, Intel Xeon).", "levels of the glass in our DFT code, once with HSE06 and twice with dielectric-dependent PBE0, 6 runs (110 atoms): 280 to 1,529 s each on 16 vCPUs (AMD EPYC, Intel Xeon).", "melt and quench of the insulator on the channel with PET-MAD, 10 runs (235 atoms): 532 to 2,068 s each on 16 vCPUs (AMD EPYC, Intel Xeon).", "r²SCAN relaxation of the stack in our DFT code, 10 runs (235 atoms): 98 to 202 s each on 16 vCPUs (AMD EPYC, Intel Xeon)."]}